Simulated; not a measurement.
{"series": "Capture at the levels of Ga_Hf–Ti_Hf in Hf₀.₅Zr₀.₅O₂ in hafnia's polar orthorhombic form, with Hf and Zr in alternate (001) planes", "what_changes": "the charge", "about": "These values are gathered from the members' own records, and the series may have further members that aren't given here. A pair of members is compared in the methods that have both. The methods disagree on it if two put it in opposite orders, each by more than any stated margin, and it's otherwise too close to tell if one is within that margin. Signs are counted likewise. A percentage is null where the mean size is within the margin. Agreement between methods doesn't show that they're right.", "quantities": [{"quantity": "the level above the valence band, in eV", "methods_and_checks": ["DFT, in supercells of 120 to 224 sites, with the screened hybrid HSE06, r²SCAN with 1/ε∞ of exact exchange (DD-r²SCAN), the middle-range hybrid HISS and plain r²SCAN. Each has its own band edges and its own curves, along the line between the two charges' minima. A small v is a vacancy. HSE06's levels passed their lab check, missing 55 measured ones, mostly in Si, Ge and GaN, by 0.13 eV on average (10% of the gap), while HISS's and r²SCAN's failed it. HSE06's differences within a host missed by 0.14 eV, nearly their own mean size, its only three in oxides were about 0.4 eV too shallow, and no gate oxide or silicon nitride was checked."], "members": [{"member": "(+2/+1)", "note": "Its own record has further notes. It's outside the gap in r²SCAN. The search for starts, in HSE06 or r²SCAN, met a state well under its own lowest Ga_Hf–Ti_Hf(+2), at this charge or another, in which the host had rearranged further or another defect had formed. That state wasn't taken as a start. The search for starts, in HSE06 or r²SCAN, met a state well under its own lowest Ga_Hf–Ti_Hf(+1), at this charge or another, in which the host had rearranged further or another defect had formed. That state wasn't taken as a start.", "HSE06": 0.41, "DD-r²SCAN": 0.82, "HISS": 0.94, "r²SCAN": -0.25}, {"member": "(+1/0)", "note": "Its own record has further notes. It's outside the gap in r²SCAN. The search for starts, in HSE06 or r²SCAN, met a state well under its own lowest Ga_Hf–Ti_Hf(+1), at this charge or another, in which the host had rearranged further or another defect had formed. That state wasn't taken as a start. The search for starts, in HSE06 or r²SCAN, met a state well under its own lowest Ga_Hf–Ti_Hf(0), at this charge or another, in which the host had rearranged further or another defect had formed. That state wasn't taken as a start.", "HSE06": 0.64, "DD-r²SCAN": 1.07, "HISS": 1.2, "r²SCAN": -0.05}, {"member": "(0/-1)", "note": "Its own record has further notes. The search for starts, in HSE06 or r²SCAN, met a state well under its own lowest Ga_Hf–Ti_Hf(0), at this charge or another, in which the host had rearranged further or another defect had formed. That state wasn't taken as a start.", "HSE06": 0.97, "DD-r²SCAN": 1.32, "HISS": 1.4, "r²SCAN": 0.32}, {"member": "(-1/-2)", "note": "Its own record has further notes.", "HSE06": 4.0, "DD-r²SCAN": 4.28, "HISS": 4.24, "r²SCAN": 3.54}, {"member": "(-2/-3)", "note": "Its own record has further notes.", "HSE06": 5.2, "DD-r²SCAN": 5.49, "HISS": 5.75, "r²SCAN": 4.32}], "agreement": {"margin": 0.03, "all methods": {"on_each_pair's_order": {"agree": 10, "disagree": 0}}, "DD-r²SCAN against HSE06": {"on_each_member's_sign": {"agree": 5, "disagree": 0}, "on_each_pair's_order": {"agree": 10, "disagree": 0}, "mean_difference": 0.352, "mean_absolute_difference_as_percent_of_the_mean_size": 15.7, "mean_absolute_difference_in_changes_between_members_as_percent_of_their_mean_size": 3.2}, "HISS against HSE06": {"on_each_member's_sign": {"agree": 5, "disagree": 0}, "on_each_pair's_order": {"agree": 10, "disagree": 0}, "mean_difference": 0.462, "mean_absolute_difference_as_percent_of_the_mean_size": 20.6, "mean_absolute_difference_in_changes_between_members_as_percent_of_their_mean_size": 5.9}, "r²SCAN against HSE06": {"on_each_pair's_order": {"agree": 10, "disagree": 0}, "mean_difference": -0.668, "mean_absolute_difference_as_percent_of_the_mean_size": 29.8, "mean_absolute_difference_in_changes_between_members_as_percent_of_their_mean_size": 6.8}}}, {"quantity": "the mean of the two charges' relaxation energies, in eV", "methods_and_checks": ["DFT, in supercells of 120 to 224 sites, with the screened hybrid HSE06, r²SCAN with 1/ε∞ of exact exchange (DD-r²SCAN), the middle-range hybrid HISS and plain r²SCAN. Each has its own band edges and its own curves, along the line between the two charges' minima. A small v is a vacancy. These missed their lab check: 20 in HSE06, mostly in GaN, were too large by 0.17 eV on average (53% of their mean), as an offset and not a factor, though changes within a host were good to 28%."], "members": [{"member": "(+2/+1)", "note": "Its own record has further notes. HSE06's, DD-r²SCAN's and r²SCAN's rest on an extended curve.", "HSE06": 1.21, "DD-r²SCAN": 1.32, "HISS": 1.47}, {"member": "(+1/0)", "note": "Its own record has further notes. HSE06's, DD-r²SCAN's and r²SCAN's rest on an extended curve.", "HSE06": 1.25, "HISS": 1.48, "r²SCAN": 0.9}, {"member": "(0/-1)", "note": "Its own record has further notes. HSE06's, DD-r²SCAN's and r²SCAN's rest on an extended curve.", "HSE06": 1.5, "DD-r²SCAN": 1.55, "HISS": 1.65, "r²SCAN": 1.23}, {"member": "(-1/-2)", "note": "Its own record has further notes.", "HSE06": 1.19, "DD-r²SCAN": 1.23, "r²SCAN": 0.98}, {"member": "(-2/-3)", "note": "Its own record has further notes. r²SCAN's rests on an extended curve.", "HSE06": 0.93, "DD-r²SCAN": 0.99, "r²SCAN": 0.7}]}, {"quantity": "the classical barrier to capturing an electron, in eV, where the level is in the gap and the curves give one under 2.5", "methods_and_checks": ["DFT, in supercells of 120 to 224 sites, with the screened hybrid HSE06, r²SCAN with 1/ε∞ of exact exchange (DD-r²SCAN), the middle-range hybrid HISS and plain r²SCAN. Each has its own band edges and its own curves, along the line between the two charges' minima. A small v is a vacancy. These missed their lab check: half of 16 in HSE06 were 0.12 to 2.3 eV where the measured activation energy is under 0.09, so a high one doesn't show that the real capture is slow."], "members": [{"member": "(+2/+1)", "note": "Its own record has further notes. HSE06's is over 2.5."}, {"member": "(+1/0)", "note": "Its own record has further notes. HSE06's is over 2.5."}, {"member": "(0/-1)", "note": "Its own record has further notes."}, {"member": "(-1/-2)", "note": "Its own record has further notes.", "HSE06": 0.04, "r²SCAN": 0.0}, {"member": "(-2/-3)", "note": "Its own record has further notes.", "HSE06": 0.07, "DD-r²SCAN": 0.0, "HISS": 0.03}]}, {"quantity": "the classical barrier to capturing a hole, in eV, where the level is in the gap and the curves give one under 2.5", "methods_and_checks": ["DFT, in supercells of 120 to 224 sites, with the screened hybrid HSE06, r²SCAN with 1/ε∞ of exact exchange (DD-r²SCAN), the middle-range hybrid HISS and plain r²SCAN. Each has its own band edges and its own curves, along the line between the two charges' minima. A small v is a vacancy. These missed their lab check: half of 16 in HSE06 were 0.12 to 2.3 eV where the measured activation energy is under 0.09, so a high one doesn't show that the real capture is slow."], "members": [{"member": "(+2/+1)", "note": "Its own record has further notes. DD-r²SCAN's rests on an extended curve.", "DD-r²SCAN": 0.04, "HISS": 0.05}, {"member": "(+1/0)", "note": "Its own record has further notes. HSE06's and DD-r²SCAN's rest on an extended curve.", "HSE06": 0.08, "DD-r²SCAN": 0.01, "HISS": 0.02}, {"member": "(0/-1)", "note": "Its own record has further notes. HSE06's, DD-r²SCAN's and r²SCAN's rest on an extended curve.", "HSE06": 0.02, "DD-r²SCAN": 0.0, "HISS": 0.0}, {"member": "(-1/-2)", "note": "Its own record has further notes. HSE06's is over 2.5."}, {"member": "(-2/-3)", "note": "Its own record has further notes. HSE06's is over 2.5."}]}]}